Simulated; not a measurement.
{"formula": "Rb3ScO3", "space_group": "C2/m", "property": "lattice thermal conductivity", "of": {"temperature_K": 300}, "method": {"name": "harmonic phonons by finite displacements in r²SCAN", "program": "Our DFT code for the forces and phonopy 4.13 for the interpolation, with our own scripts for the force constants and sums", "known_error": "In our tests of r²SCAN, 11 of 136 crystals with a measured structure had an imaginary mode, and in 7 crystals whose lowest mode was at 20i to 73i cm⁻¹, VASP's lay within 9 cm⁻¹ of it."}, "notes": ["Wavevectors q are in the reciprocal axes of the conventional cell. After ≡ comes the shortest equivalent one.", "The remaining notes are on the crystal's structure and ground state.", "The gap in r²SCAN is typically 20 to 30% too narrow, by our tests."], "caution": "Some of these results are doubtful; see the notes after them.", "values": {"conductivity_W_per_m_K": null}, "structure": {"cell": {"a": 7.516, "b": 11.826, "c": 6.997, "beta": 101.23}, "sites": [["Rb", "4g", 0, 0.1988, 0], ["Rb", "4h", 0, 0.262, 0.5], ["Rb", "4i", 0.3649, 0, 0.1449], ["Sc", "4i", 0.1703, 0, 0.6474], ["O", "4i", 0.0989, 0, 0.3497], ["O", "8j", 0.2054, 0.3651, 0.2336]], "relaxed_in": "r²SCAN", "starting_structure": "a calculated one from the Open Quantum Materials Database"}, "ground_state": {"method": "r²SCAN", "program": "our DFT code", "energy_above_hull_meV_per_atom": 5, "magnetic_order": "none"}, "notes_on_the_results": {"notes": ["No conductivity was calculated, since the Boltzmann equation needs every phonon to be real.", "There are imaginary modes at 1 of the 6 wavevectors that were calculated. The lowest calculated mode is 27i cm⁻¹ at the zone-boundary point q = (1, 0, 0) ≡ (0, 1, 0). It has 66% of its kinetic energy on Rb and 33% on O. O moves furthest. So the crystal would distort at 0 K, unless zero-point motion prevents it. Heat can make such a structure stable, which harmonic phonons can't show.", "The remaining notes are on the crystal's structure and ground state.", "The crystal lies 5 meV per atom above another structure of this formula, one built by analogy in space group P2_1/c."]}, "run_times": {"this_property": ["Our DFT code, r²SCAN single point, 27 runs (14 atoms, 4×4×4 k-mesh): 24 to 51 s each on 4 vCPUs (Intel Xeon), summing to 17 min.", "Our DFT code, r²SCAN single point, 79 runs (28 atoms, 32 k-points): 13 to 39 s each on 16 vCPUs (Intel Xeon), summing to 31 min.", "Our DFT code, r²SCAN DFPT permittivity and Born charges with their ground state (14 atoms, 30 k-points, further k-points of its own for the field's response): 19 s on 16 vCPUs (Intel Xeon).", "phonopy, phonon spectrum and thermal properties from given force constants (14 atoms): 4 s on 4 vCPUs (AMD EPYC).", "phonopy, phonon density of states from given force constants (14 atoms): 3 s on 4 vCPUs (AMD EPYC).", "Together these used 9.5 vCPU-hours."]}}